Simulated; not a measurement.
{"formula": "CsTlSb", "space_group": "P-1", "property": "relaxed structure and formation energy", "method": {"name": "r²SCAN+rVV10", "program": "dft"}, "notes": ["The values with spin–orbit coupling rest on a further run, with no atom moved. All the others leave it out.", "The hull is built from a list of measured and predicted phases of these elements, in the same method. Most of those were relaxed by a learned potential and then loosely by DFT, which in a few left the potential's cell as it was.", "Without spin–orbit coupling, which lowers free atoms of Tl, Pb, Bi and Po, the cohesive energy is too high.", "The formation energy is relative to bcc Cs, hcp Tl and rhombohedral Sb."], "caution": "Some of these results are doubtful; see the notes after them.", "values": {"formation_energy_eV_per_atom": -0.387, "energy_above_hull_meV_per_atom": 34, "cohesive_energy_eV_per_atom": 2.36, "band_gap_eV": 0.0, "states_at_fermi_level_per_eV_per_atom": 0.02, "unenhanced_sommerfeld_coefficient_mJ_per_K2_per_mol_of_atoms": 0.06, "density_g_per_cm3": 6.18, "volume_Å3_per_atom": 41.1, "magnetic_order": "none", "formation_energy_with_spin_orbit_eV_per_atom": -0.386, "band_gap_with_spin_orbit_eV": 0.0, "states_at_fermi_level_with_spin_orbit_per_eV_per_atom": 0.02, "dimensions_of_bonding": 3, "is_polar": false, "nearest_neighbours_Å": {"Sb–Sb": 2.87, "Tl–Sb": 3.13, "Cs–Tl": 3.75}, "neighbours": {"Cs": "4 Tl at 3.75 to 4.06 Å, 5 Sb at 3.88 to 4.45 Å and 5 Cs at 4.18 to 4.80 Å [1 more Sb at 5.06 Å]", "Tl": "4 Sb at 3.13 to 3.47 Å, 1 Tl at 3.48 Å and 4 Cs at 3.75 to 4.06 Å", "Sb": "1 Sb at 2.87 Å, 4 Tl at 3.13 to 3.47 Å and 4 Cs at 3.88 to 4.19 Å [1 more Cs at 4.45 Å]"}, "lowest_mixture_of_other_formulas": [{"formula": "CsTl2Sb", "space_group": "Cmcm", "share_of_atoms": 0.667, "formation_energy_eV_per_atom": -0.319, "structure_is_by_analogy": true}, {"formula": "CsSb", "space_group": "P2_12_12_1", "share_of_atoms": 0.333, "formation_energy_eV_per_atom": -0.621, "structure_is_from": "the Materials Project"}], "energy_above_that_mixture_meV_per_atom": 33}, "structure": {"cell": {"a": 4.803, "b": 7.787, "c": 7.754, "alpha": 115.16, "beta": 107.07, "gamma": 92.05}, "sites": [["Cs", "2i", 0.1565, 0.1276, 0.3166], ["Tl", "2i", 0.1307, 0.5845, 0.2614], ["Sb", "2i", 0.4803, 0.6909, 0.0205]], "relaxed_in": "r²SCAN+rVV10", "before_relaxation": {"source": "a calculated one from the Alexandria database", "space_group": "P-1", "cell": {"a": 4.841, "b": 7.864, "c": 8.388, "alpha": 116.99, "beta": 105.83, "gamma": 92.02}, "sites": [["Cs", "2i", 0.158, 0.153, 0.3168], ["Tl", "2i", 0.1238, 0.6157, 0.2486], ["Sb", "2i", 0.4736, 0.6858, 0.0062]]}}, "notes_on_the_results": {"notes": ["DFT reaches this structure both by itself and after a learned potential has taken the relaxation's first steps. No distortion of lower symmetry was looked for, except any that an order of spins or orbitals brings, so the crystal may be unstable against one.", "The states at the Fermi level are averaged over about 0.1 eV. Its bands overlap so little that this average may be what gives it most of them, so they and the Sommerfeld coefficient are only rough.", "The crystal lies 34 meV per atom above another structure of this formula, one built by analogy with a form of RbTlSb, in space group C2/m. That structure has a formation energy of −0.421 eV per atom and 39.0 Å³ per atom, and is listed with 6 atoms in its primitive cell. On its own mesh of k-points, that structure's gap is 0.1 eV in r²SCAN+rVV10 (a full calculation, which looks between those k-points, may find it up to 1 eV narrower, or closed).", "No moments survive from a start with parallel spins.", "Any gap is under 0.05 eV, as the valence and conduction bands touch or nearly do. They are at most 0.01 eV apart.", "With spin–orbit coupling any gap is at most 0.05 eV.", "Its bands, in r²SCAN+rVV10, touch or overlap only slightly, and that functional can close a real gap."], "on_the_method": {"known_error": "On compounds with a large volume per atom in our tests, it missed measured formation enthalpies by 0.06 eV per atom and volumes by 1.7% on average. Its competing phases and elements may have used any of our builds. Put on one zero, their energies agreed within 0.13 meV per atom in nine of ten, but about one magnetic run in fifty ended in another state."}}, "run_times": {"relaxation_and_ground_state": ["r²SCAN+rVV10 single point, 2 runs (6 atoms, 45 k-points, spin-polarised): 20 to 30 s each on 4 vCPUs (Intel Xeon).", "r²SCAN+rVV10 single point, 2 runs (6 atoms, 160 k-points, light settings): 9 s and 12 s (spin-polarised) on 16 vCPUs (Intel Xeon).", "r²SCAN+rVV10 relaxation, 6 runs (6 atoms): from 10 s (45 k-points, 6 steps) to 67 s (432 k-points, 7 steps) on 16 vCPUs, summing to 3.1 min.", "r²SCAN+rVV10 single point with band energies, 3 runs (6 atoms, 200 k-points): from 5 s (bands at 45 k-points) to 20 s (bands at 515 k-points) on 16 vCPUs, summing to 39 s.", "r²SCAN+rVV10 single point with density of states (6 atoms, 96 k-points, 768-point k-mesh for the density of states): 29 s on 16 vCPUs (Intel Xeon).", "r²SCAN+rVV10+SOC single point with density of states (6 atoms, 96 k-points, 768-point k-mesh for the density of states): 3.5 min on 16 vCPUs (Intel Xeon).", "r²SCAN+rVV10+SOC single point with band energies (6 atoms, 96 k-points, bands at 15 k-points): 21 s on 16 vCPUs (Intel Xeon).", "Together these used 2.3 vCPU-hours."]}}